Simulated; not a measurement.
{"film": "amorphous InGaZnO₄ of low density (4.75 g/cm³)", "defect": "one N in place of an O", "series": "N atoms in place of O in amorphous InGaZnO₄ of low density (4.75 g/cm³), from site to site", "method": "Plane-wave PAW DFT in our DFT code, at the one k-point (¼, ¼, ¼) and at the film's own fixed lattice. r²SCAN found the structures, with the middle of a smooth cutoff at 330 eV in the searches and then at 540 eV. HSE06, DD-PBE0 and HISS are single points at those structures, at 510 eV. DD-PBE0 has 1/ε∞ = 0.337 of exact exchange, by the film's calculated ε∞, and HISS is a double range-separated hybrid. An even number of electrons was relaxed without spin, and then tested for a lower magnetic state in r²SCAN, but not in the hybrids. \"HSE06, relaxed\" is no single point, but has each structure converged again in HSE06. At each charge DFT relaxed starting structures about the site. Where a first round of those gave a form of the wanted sort, with an even number of electrons, a learned potential proposed more. The lowest form of that sort was taken, which needn't be the lowest in the cell. Where hops were searched, it then settled, step by step, into any lower minimum that it reaches with its charge kept, either over less than 0.2 eV or, if that minimum is no hop away, by a way no higher than its lowest hop. The film wasn't annealed about it. At −1 it's the ion N³⁻ at the chosen O's site, or within 2.5 Å of it. At 0 that N has one hole, and at +1 it's bonded to a neighbouring O, wherever the two then lie. A lone N with two holes, or one that is bonded to several O, wasn't searched. A single hole counts as trapped if two atoms have at least 0.45 of its spin in r²SCAN, by Hirshfeld's moments. r²SCAN tends to spread a hole, and to distort the film too little about it. It may find none where a hybrid would, and the hybrids' single points may bind one too weakly. That, or a missed form, would make the correlation energy U too low. A formation energy has the Fermi level at the same method's conduction edge, counts N from ½N₂ and O from ½O₂ at rest, and has Kumagai and Oba's correction for a charge's images. A level (q/q′) is the Fermi level at which those charges' lowest forms tie. Unless they say otherwise, levels are counted from the same method's conduction edge in the perfect cell, with its atoms at rest, so a positive one is in the band. The valence edge is that cell's highest filled level, and a level under it means that the holes would rather be in the band. Two charges' forms may lie at different places, and what is calculated from both then includes the energy of that move. The edges are from a 2×2×2 mesh through Γ. Electrons that spread over more than a quarter of the atoms are the band's, and give no value. Atoms' charges and spins, lengths and harmonic wavenumbers are r²SCAN's, the last with all but the defect's own atoms held. A free energy adds the ideal gases, those atoms' modes and an O₂'s spin states, less the chosen O's three modes for each O of the film that those atoms include or replace, and no other change in the film's vibrations or edges. To see whether the glass itself had relaxed, each of r²SCAN's forms was undone and relaxed, which can miss a gain. A form one hop away wasn't, and may include one. It's the end of a hop that was recorded, and others may end lower. In, Ga and Zn count as bonded to O, F or N within 2.65, 2.35 and 2.5 Å, and to Cl within 0.35 more. Two anions are bonded within 2.1 Å, or 2.3 with Cl. A metal's count of O leaves out an added O₂. Its bond to O is broken or made if it passes that length by 0.15 Å on both sides. Coordinates are in Å from the middle of the defect's anions, or from the O that has most of a lone hole, as are a form's distances to the chosen site and to other forms. The film's change leaves out any atom that is added or taken out, with its bonds.", "film's_making": "The film is modelled by 8 cubic, periodic and stoichiometric cells of 168 atoms, with no surface and no hydrogen of their own. A learned potential cooled each from a melt, at 10 K/ps from 1,900 to 700 K, in a swollen box that it then released, which left it less dense, with wider voids. r²SCAN relaxed the cells to zero pressure, though a cube keeps a shear stress of about 1 GPa, and aged them: it put a vacancy (neutral, and +2) or a proton at each O, or a hydride beside each metal atom, relaxed, undid that and relaxed again, and kept any form that was over 0.04 eV lower with no O–O or metal–metal bond. A wider search can still find lower ones. A sputtered or ALD film isn't made so, and its structure may differ.", "known_errors": "At 30 sites of ten such defects in three compositions, r²SCAN's search was repeated with up to twice the starts and other random shakes. Of their 55 forms, 51 kept their energy within 0.05 eV. The other four differed by 0.3 to 0.5 eV (20 to 35% of r²SCAN's mean gap), two each way, so a search can miss a lower form. In cells four times as large, relaxed again in r²SCAN at the lower cutoff and with no new search, 55 formation energies moved by 0.13 eV, and 39 levels by 0.12 (root mean squares; both about 9% of that gap). Those of charged added O, of two holes and of two trapped electrons moved by up to 0.5. At the same structures, 16 r²SCAN levels differed in VASP by 0.04 eV, and 47 formation energies by 0.08 (root mean squares; 3 and 6% of that gap). From each method's conduction edge, 27 two-electron levels of added O, and of N, F or Cl in an O's place, lay on average 0.60 eV higher in r²SCAN than in the RPA with G₀W₀'s edge, and 0.42 higher in HSE06 (20 and 14% of G₀W₀'s gap). DD-PBE0's and HISS's differed from the RPA's by 2 and 4% of it (root mean squares).", "lab_check": "No energy or level of this defect in an amorphous film was compared with a measurement, so those and their trends with composition are unchecked. In crystals, the enthalpies of making Zn₃N₂, GaN and InN from their metals' oxides and N₂, with O₂ given off, were compared with measured ones, at 298 K and with r²SCAN's harmonic modes. HSE06's were 8% too low (0.39 eV for each N; a root mean square), which misses our bar of 0.2 eV, DD-PBE0's 8%, r²SCAN's 6% and HISS's 3%. HSE06's changes between metals were off by 22% of the measured changes, within our bar of 50%. In crystalline ZnO, the (0/−1) level's depth under the conduction edge was compared with a measured optical threshold. HSE06's was 45% too shallow (0.95 eV), which misses our bar of 0.3 eV, r²SCAN's 72%, DD-PBE0's 30% and HISS's 27%, though a threshold can overstate a level's depth. There HSE06 puts most of the neutral form's hole on N, as is observed. The level's change between oxides is unchecked. HSE06's gap of amorphous InGaZnO₄ is 21% under measured ones, and DD-PBE0's and HISS's are 8 to 9% over.", "cell": {"atoms": "In24 Ga24 Zn24 O96", "side_Å": 13.71, "film's_density_g/cm³": 4.75}, "site": "cell 4, site 97 (In2Zn), an O that was chosen at random, apart from its cell's others", "that_O_in_the_perfect_film": {"its_metals_(and_how_many_O_each_has)": "Zn at 2.06 Å (4 O), In at 2.07 Å (4 O), In at 2.09 Å (5 O)", "Bader_charge_e": -1.24, "electron's_potential_energy_over_the_mean_at_O_eV": 0.13, "atoms_within_3.5_Å_of_it_xyz": "O 0.00 0.00 0.00; Zn 0.60 0.12 1.97; In 2.00 0.35 -0.41; In -1.49 -0.80 -1.23; O 1.99 1.35 1.41; O 0.78 -1.92 1.95; Zn -1.14 -2.02 1.71; O -2.75 -0.98 0.58; O 2.66 -1.64 -0.51; O -0.30 -2.25 -2.26; O -2.35 0.44 -2.53"}, "cell's_gap_eV": {"r²SCAN": 1.08, "HSE06": 2.24, "DD-PBE0": 3.78, "HISS": 3.04, "HSE06, relaxed": 2.31}, "calculated_static_permittivity_in_the_correction": 8.0, "charges": [{"charge": "+1", "starting_structures": "27", "it_is": "N bonded to an O", "bonds": ["O–N at 1.522 Å"], "its_anions": [{"atom": "O", "its_metals_(and_how_many_O_each_has)": "Zn at 1.97 Å (5 O), Zn at 2.10 Å (4 O)", "Bader_charge_e": -0.9}, {"atom": "N", "its_metals_(and_how_many_O_each_has)": "Zn at 2.02 Å (3 O), In at 2.14 Å (3 O), In at 2.19 Å (4 O)", "Bader_charge_e": -0.84}], "from_the_chosen_site_Å": 1.18, "film's_change": {"furthest_move": "O by 1.32 Å", "move_over_0.5_Å": "4 O", "bonds_broken": "1 Zn–O", "bonds_made": "3 Zn–O"}, "atoms_within_3.5_Å_xyz": "O 0.11 -0.70 0.29; N -0.11 0.70 -0.29; Zn 0.04 1.57 1.53; Zn -1.50 -1.00 1.38; In -1.75 0.20 -1.67; In 1.87 1.37 -0.73; Zn 1.87 -1.85 0.35; O 2.68 -0.58 -0.86; O -0.57 -1.25 -2.73; O -3.06 0.07 0.13; O -1.82 0.76 2.40; O 1.62 2.58 1.00; O -1.70 -2.72 0.55; O 0.76 0.74 3.17; In -0.94 -2.89 -1.50", "its_own_atoms'_wavenumbers_cm⁻¹": [766, 626, 525, 460, 258, 164], "formation_energy_eV": {"r²SCAN": 5.17, "HSE06": 5.25, "DD-PBE0": 5.96, "HISS": 5.85, "HSE06, relaxed": 5.28}, "of_which_the_images'_correction_in_r²SCAN_eV": 0.16, "to_add_for_a_free_energy_eV": {"against": "1 bar of N₂ and 0.2 bar of O₂", "100 °C": -0.05}}, {"charge": "0", "starting_structures": "7, of which 1 shared their charge with a band, or had no bond to hold it", "its_anions": [{"atom": "N", "its_metals_(and_how_many_O_each_has)": "Zn at 2.03 Å (3 O), In at 2.14 Å (3 O), In at 2.18 Å (4 O)", "Bader_charge_e": -1.05, "spin": 0.84}], "atoms_with_at_least_0.1_of_the_hole's_spin": [{"atom": "N", "its_metals_(and_how_many_O_each_has)": "Zn at 2.03 Å (3 O), In at 2.14 Å (3 O), In at 2.18 Å (4 O)", "Bader_charge_e": -1.05, "spin": 0.84, "is_the_defect's_own_atom": true}], "from_the_chosen_site_Å": 0.08, "film's_change": {"furthest_move": "In by 0.11 Å"}, "atoms_within_3.5_Å_xyz": "N 0.00 0.00 0.00; Zn 0.61 0.22 1.93; In 2.05 0.41 -0.46; In -1.53 -0.82 -1.31; O 0.82 -1.87 1.86; Zn -1.11 -1.94 1.63; O 2.05 1.40 1.38; O -2.78 -0.94 0.54; O 2.71 -1.60 -0.56; O -0.31 -2.26 -2.34", "formation_energy_eV": {"r²SCAN": 4.15, "HSE06": 4.19, "DD-PBE0": 4.18, "HISS": 4.25, "HSE06, relaxed": 4.19}}, {"charge": "−1", "starting_structures": "25", "it_is": "a nitride ion", "its_anions": [{"atom": "N", "its_metals_(and_how_many_O_each_has)": "Zn at 1.97 Å (2 O), Zn at 2.03 Å (3 O), In at 2.13 Å (3 O), In at 2.16 Å (4 O)", "Bader_charge_e": -1.48}], "from_the_chosen_site_Å": 0.39, "film's_change": {"furthest_move": "O by 0.86 Å", "move_over_0.5_Å": "1 O and 2 Zn", "bonds_broken": "2 Zn–O", "bonds_made": "1 Zn–O"}, "atoms_within_3.5_Å_xyz": "N 0.00 0.00 0.00; Zn 0.43 0.84 1.73; Zn -0.63 -1.52 1.18; In 2.00 0.47 -0.53; In -1.49 -0.57 -1.45; O 2.01 1.80 1.14; O -2.96 -0.50 0.18; O 0.87 -2.50 1.87; O 2.85 -1.48 -0.65; O -0.30 -2.03 -2.56; O -1.64 -0.65 2.77", "its_own_atoms'_wavenumbers_cm⁻¹": [637, 516, 338], "highest_filled_Kohn–Sham_level,_where_it's_over_the_valence_edge_and_lies_at_the_defect,_from_the_conduction_edge_eV": {"HSE06": -1.75, "DD-PBE0": -3.2, "HISS": -2.49, "HSE06, relaxed": -1.8}, "formation_energy_eV": {"r²SCAN": 3.76, "HSE06": 3.53, "DD-PBE0": 2.98, "HISS": 3.42, "HSE06, relaxed": 3.5}, "of_which_the_images'_correction_in_r²SCAN_eV": 0.15, "to_add_for_a_free_energy_eV": {"against": "1 bar of N₂ and 0.2 bar of O₂", "100 °C": -0.05}}], "between_the_charges'_forms_in_r²SCAN_Å": {"+1 and 0": 1.1, "+1 and −1": 0.9, "0 and −1": 0.3}, "levels_from_the_conduction_edge_eV": {"(+1/−1)": {"r²SCAN": -0.71, "HSE06": -0.86, "DD-PBE0": -1.49, "HISS": -1.22, "HSE06, relaxed": -0.89}, "(+1/0)": {"r²SCAN": -1.03, "HSE06": -1.06, "DD-PBE0": -1.79, "HISS": -1.6, "HSE06, relaxed": -1.09}, "(0/−1)": {"r²SCAN": -0.39, "HSE06": -0.66, "DD-PBE0": -1.2, "HISS": -0.83, "HSE06, relaxed": -0.69}}, "those_levels_over_the_valence_edge_eV": {"(+1/−1)": {"r²SCAN": 0.37, "HSE06": 1.38, "DD-PBE0": 2.29, "HISS": 1.83, "HSE06, relaxed": 1.42}, "(+1/0)": {"r²SCAN": 0.05, "HSE06": 1.18, "DD-PBE0": 1.99, "HISS": 1.44, "HSE06, relaxed": 1.22}, "(0/−1)": {"r²SCAN": 0.69, "HSE06": 1.58, "DD-PBE0": 2.58, "HISS": 2.21, "HSE06, relaxed": 1.62}}, "correlation_energy_U,_the_second_electron's_level_less_the_first's_eV": {"r²SCAN": 0.64, "HSE06": 0.4, "DD-PBE0": 0.58, "HISS": 0.77, "HSE06, relaxed": 0.4}, "stablest_of_these_charges_at_the_conduction_edge,_before_any_hop": {"r²SCAN": "−1", "HSE06": "−1", "DD-PBE0": "−1", "HISS": "−1", "HSE06, relaxed": "−1"}, "those_methods_agree_on_it": true, "formation_energy_of_this_site's_bare_vacancy,_before_any_settling_elsewhere,_by_charge_eV": {"+2": {"r²SCAN": 3.17, "HSE06": 3.51, "DD-PBE0": 4.76, "HISS": 4.3, "HSE06, relaxed": 3.56}, "0": {"r²SCAN": 2.54, "HSE06": 2.26, "DD-PBE0": 2.36, "HISS": 2.56, "HSE06, relaxed": 2.26}}, "energy_of_filling_it_from_½N₂,_with_electrons_at_the_conduction_edge_eV": {"from charge 0 to −1": {"r²SCAN": 1.22, "HSE06": 1.27, "DD-PBE0": 0.61, "HISS": 0.86, "HSE06, relaxed": 1.24}, "from charge +2 to −1": {"r²SCAN": 0.59, "HSE06": 0.02, "DD-PBE0": -1.79, "HISS": -0.88, "HSE06, relaxed": -0.06}}, "note_on_the_runs": "A run of rough relaxations has up to four, with the time of all and the steps of the longest.", "run_times": ["rough r²SCAN relaxations of a search, in our DFT code, 36 runs (168 atoms): 83 to 2,282 s each on 4 vCPUs (AMD EPYC, Intel Xeon).", "relaxations with a learned potential, and not DFT, 2 runs (168 atoms): 6 to 8 s each on one shared H100.", "r²SCAN relaxation and single point, in our DFT code, 3 runs (168 atoms): 197 to 642 s each on 8 vCPUs (AMD EPYC, Intel Xeon).", "single points in HSE06, DD-PBE0, HISS, with the search for lower states, in our DFT code, 4 runs (168 atoms): 44 to 114 s each on one H100.", "HSE06 relaxation and single point, in our DFT code, 4 runs (168 atoms): 24 to 64 s each on one H100.", "r²SCAN force constants by finite differences, in our DFT code, 3 runs (168 atoms): 230 to 459 s each on 8 vCPUs (AMD EPYC, Intel Xeon).", "the molecule N₂ in each method, with its modes, in our DFT code (2 atoms): 230 s on 8 vCPUs (AMD EPYC).", "the molecule O₂ in each method, in our DFT code (2 atoms): 75 s on one H200.", "rough r²SCAN relaxations of a search, in our DFT code (168 atoms): 8 s on one H200.", "r²SCAN relaxation and single point, in our DFT code (168 atoms): 14 s on one H200.", "single points in r²SCAN, HSE06, DD-PBE0, HISS, with the search for lower states, in our DFT code (168 atoms): 135 s on one H200.", "single points in HSE06, with the search for lower states, in our DFT code (168 atoms): 42 s on one H200."]}